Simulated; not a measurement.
{"formula": "BaSr4Ca2", "space_group": "C2/m", "property": "Bader charges", "method": {"name": "r²SCAN, with Bader's analysis of the density", "program": "our DFT code", "known_error": "In our tests on over 100 crystals, our DFT code's and VASP's mean charges of an element differed by 0.01 e in the median, and by about 0.3 e at most, in perchlorates, where our DFT code's match a calculation with all the electrons."}, "notes": ["A Bader charge is not an oxidation state: in a salt it's usually smaller, and in an alloy it also counts how the atoms share the space.", "Our own script averages the atoms' charges, and gives any maximum of the density on a bond between two like atoms of a non-metal or metalloid to those atoms.", "Electrons between the atoms, as in an electride, count as an atom's unless the density has a maximum there."], "caution": "The crystal's structure or ground state is in some doubt; see the notes after the results.", "values": {"mean_charges_e": {"Ba": 0.32, "Sr": 0.31, "Ca": -0.78}, "mean_basin_volumes_Å3": {"Ba": 52.4, "Sr": 47.8, "Ca": 65.8}}, "structure": {"cell": {"a": 17.905, "b": 4.297, "c": 10.382, "beta": 110.13}, "sites": [["Ba", "2a", 0, 0, 0], ["Sr", "4i", 0.2805, 0, 0.8474], ["Sr", "4i", 0.4334, 0, 0.2995], ["Ca", "4i", 0.1491, 0, 0.432]], "relaxed_in": "r²SCAN", "starting_structure": "a calculated one from the Alexandria database"}, "ground_state": {"method": "r²SCAN", "program": "our DFT code", "energy_above_hull_meV_per_atom": 39, "magnetic_order": "none", "kind_of_order_is_decided_in_this_method": false}, "notes_on_the_results": {"notes": ["The remaining notes are on the crystal's structure and ground state.", "The crystal's relaxation moved far from the starting structure.", "A rougher run with a net moment of 1 μB held in the primitive cell lay 19.0 meV per atom lower, so a state with moments probably lies lower."]}, "run_times": {"this_property": ["Our DFT code, r²SCAN single point with Bader charges (7 atoms, 240 k-points): 13 s on 16 vCPUs (AMD EPYC)."]}}